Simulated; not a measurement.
{"formula": "KCoNp2S4", "space_group": "Cmcm", "property": "effective masses", "method": {"name": "r²SCAN without spin–orbit coupling or phonons, as the bare bands' conductivity masses, averaged over each edge's carriers at 300 K", "program": "The DFT code and BoltzTraP2 26.3.1"}, "notes": ["A carrier's mass is the harmonic mean over directions.", "The distance to the next band is the least at one k-point, among the states within 0.1 eV of the edge.", "The masses are averaged over magnetic domains.", "The moments are held in their order, which a real crystal may have lost at 300 K. Another order, even of nearly the same energy, can halve or double a heavy mass.", "In reality an actinide's 5f bands are much changed by spin–orbit coupling and by correlation, which are left out, so the figures for any edge that is made of them are only a rough guide.", "The remaining notes are on the crystal's structure and ground state.", "A partly filled 5f shell has several states in r²SCAN, and a calculation can end in one that is up to 0.1 eV per atom above the lowest, with another gap and another ranking of the magnetic orders.", "The ground state's moments on neptunium are the spins alone, without the orbital moments that spin–orbit coupling brings. The real moments on neptunium, and their order, may be quite different, or they may vanish.", "r²SCAN puts the filled 5f levels of neptunium too high and the empty ones too low, so the real gap may be much wider than r²SCAN's.", "The ground state's band edges weren't searched for again with spin–orbit coupling, so its gap with that may be too wide. The ground state's two gaps alone don't show whether spin–orbit coupling has inverted the bands.", "With spin–orbit coupling a gap in r²SCAN is usually too narrow, unless the bands are inverted, so it needn't be nearer the real one than the gap without.", "r²SCAN can choose the wrong magnetic order, or give one to a crystal that really has none.", "r²SCAN puts the magnetic metals Cr, Fe and Co too low in energy beside many of their compounds, so this crystal's energy above the hull may be too high."], "caution": "Some of these results are doubtful; see the notes after them.", "structure": {"cell": {"a": 4.007, "b": 13.851, "c": 13.906}, "sites": [["K", "4c", 0, 0.0992, 0.25], ["Co", "4c", 0, 0.826, 0.25], ["Np", "8f", 0, 0.3655, 0.0621], ["S", "4a", 0, 0, 0], ["S", "4c", 0, 0.4241, 0.25], ["S", "8f", 0, 0.2645, 0.6141]], "relaxed_in": "r²SCAN", "starting_structure": "a calculated one from the Alexandria database"}, "values": {"electron_mass_mₑ": 1.0, "electron_masses_by_direction_mₑ": {"along a": 0.53, "along b": 1.0, "along c": 9.0}, "electron_density_of_states_mass_mₑ": 1.6, "effective_density_of_conduction_states_at_300_K_per_cm3": 5e+19, "distance_to_the_next_conduction_band_of_its_spin_eV": 0.0, "hole_mass_mₑ": 3.6, "hole_masses_by_direction_mₑ": {"along c": 1.6, "along b": 9.5, "along a": 10}, "hole_density_of_states_mass_mₑ": 3.8, "effective_density_of_valence_states_at_300_K_per_cm3": 1.9e+20, "distance_to_the_next_valence_band_of_its_spin_eV": 0.01}, "ground_state": {"method": "r²SCAN", "program": "dft", "energy_above_hull_meV_per_atom": 41, "magnetic_order": "antiferromagnetic"}, "notes_on_the_results": {"notes": ["HSE06 puts a band edge in another valley, so the masses may differ from these.", "The gap of these bands, 0.54 eV, is well under HSE06's, 1.21, so their edges may be other states than the real ones, or have other shapes.", "The real crystal may be a metal, without these band edges.", "The magnetic cell is twice as large as the crystal's primitive cell. That folds the bands, so the next band can be the same one, brought from another wavevector.", "The remaining notes are on the crystal's structure and ground state.", "In its magnetic order, a distortion shifts atoms by up to 0.02 Å, which is averaged out in the structure that is given."], "on_the_method": {"known_error": "We have no test on magnets or on bands as narrow as its holes', whose masses depend strongly on the functional, and whose real carriers often hop as small polarons."}}, "run_times": {"this_property": ["r²SCAN single point with band energies, with its SCF unconverged, 7 runs (32 atoms, 120 k-points, spin-polarised): from 5.0 min (bands at 250 k-points) to 13 min (bands at 256 k-points) on 16 vCPUs, summing to 65 min.", "r²SCAN single point with band energies, 7 runs (32 atoms, 120 k-points, spin-polarised): from 15 min (bands at 32 k-points) to 29 min (bands at 250 k-points) on 32 vCPUs (Intel Xeon), summing to 2.5 h.", "BoltzTraP2, band interpolation and Boltzmann transport (32 atoms, 32 bands, 498 irreducible k-points): 11 s on 4 vCPUs (AMD EPYC).", "Together these used 99 vCPU-hours."]}}